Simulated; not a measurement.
{"formula": "CaGd2S2F4", "space_group": "I4/mmm", "property": "a calculation that gave no result", "of": {"calculation": "magnetocrystalline anisotropy", "settings": {"functional": "r2SCAN", "self-consistent": true}}, "method": {"name": "magnetocrystalline anisotropy, for the crystal as relaxed in r²SCAN", "program": "dft"}, "notes": ["The remaining notes are on the crystal's structure and ground state.", "The gap in r²SCAN is typically 20 to 30% too narrow, by our tests.", "r²SCAN can choose the wrong magnetic order, or give one to a crystal that really has none."], "structure": {"cell": {"a": 3.839, "c": 19.141}, "sites": [["Ca", "2a", 0, 0, 0], ["Gd", "4e", 0, 0, 0.3471], ["S", "4e", 0, 0, 0.1975], ["F", "8g", 0, 0.5, 0.0703]], "relaxed_in": "r²SCAN", "starting_structure": "a calculated one, made by putting other elements into a structure from the Materials Project or the Crystallography Open Database and relaxing it with the learned potential PET-OMat"}, "ground_state": {"method": "r²SCAN", "program": "dft", "energy_above_hull_meV_per_atom": 0, "magnetic_order": "antiferromagnetic"}, "notes_on_the_results": {"notes": ["The anisotropy is not settled, since with spin–orbit coupling the moments end in another state. Second variation gives K = 0.0297 MJ/m³, which isn't given as a value. Spin–orbit coupling is added to the collinear state by second variation. In r²SCAN the spin moments within atomic spheres are Gd ±6.93 μB. Without spin–orbit coupling, and on a rough k-mesh, the gap is about 2.1 eV. The finest k-mesh has 288 points, with 157 empty bands and a smearing of 0.05 eV."]}, "run_times": {"this_calculation": ["r²SCAN single point with force-theorem magnetic anisotropy, 2 runs (18 atoms, 36 k-points, spin-polarised): 41 s and 2.1 min (288-point k-mesh for the non-self-consistent bands) on 16 vCPUs (Intel Xeon).", "pymatgen, Ewald sums of magnetic dipoles: 1 s on 4 vCPUs (AMD EPYC).", "r²SCAN+SOC single point, 2 runs (18 atoms, 288 k-points): 31 to 38 min each on 16 vCPUs (Intel Xeon).", "Together these used 19 vCPU-hours."]}}